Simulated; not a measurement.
{"formula": "SrCa2Se3", "space_group": "P-3m1", "property": "point defect", "of": {"defect": "La on Sr's site"}, "method": {"name": "HSE06 supercell at one k-point, with the atoms held where r²SCAN+rVV10 left them after a search in PBEsol, and corrected for its size", "program": "VASP 6.6.1, with our DFT code for the band gap and the permittivities, and pydefect 0.10.1 for the correction"}, "notes": ["Charges from +1 to −1 were calculated, in a supercell of 54 atoms whose images lie 12.8 Å apart. There, at one mean-value k-point, away from Γ, VASP relaxed nine defect structures with PBEsol, and then, with r²SCAN+rVV10, the best at each charge that the defect held. A relaxation stops, often at its first step in the second functional, once it is predicted to gain under 4 meV more in the first or 8 meV in the second, and that gain is counted. One that runs out of steps may have up to 50 meV left. The size correction (after Kumagai and Oba) uses a static permittivity of 10.6 to 10.7 by axis.", "Only the nearest neighbours are listed, so longer bonds may be left out.", "The remaining notes are on the crystal's structure and ground state.", "The gap in r²SCAN+rVV10 is typically 20 to 30% too narrow, by our tests."], "caution": "Some of these results are doubtful; see the notes after them.", "values": {"host_band_gap_eV": 2.97, "stable_charges": [1, 0], "transition_levels": [{"charges": "+1/0", "above_valence_band_eV": null, "below_conduction_band_eV": null}]}, "structure": {"cell": {"a": 4.255, "c": 10.437}, "sites": [["Sr", "1a", 0, 0, 0], ["Ca", "2d", "1/3", "2/3", 0.3388], ["Se", "1b", 0, 0, 0.5], ["Se", "2d", "1/3", "2/3", 0.8217]], "relaxed_in": "r²SCAN+rVV10", "starting_structure": "a calculated one from the Open Quantum Materials Database"}, "ground_state": {"method": "r²SCAN+rVV10", "program": "our DFT code", "energy_above_hull_meV_per_atom": 9, "magnetic_order": "none"}, "notes_on_the_results": {"notes": ["VASP then ran HSE06 on two of the defect's structures and on the perfect cell, with the atoms held. Those are the states that were stable in r²SCAN or might become so, with any other spin that lay lowest in PBEsol but that neither of the two could hold, and the hybrid hasn't tested any other charge. The valence-band top is the perfect cell's highest level, moved by r²SCAN's step from its k-point to the true top, and the gap of 3.0 eV is HSE06's by our DFT code.", "A carrier is widely spread in the hybrid. In so small a cell its exchange with itself and the size correction then make its level too deep, so that isn't settled.", "As the Fermi level rises through the gap, the defect's charge goes from +1 to 0. (+1/0) isn't settled, and came out 2.82 eV above the valence-band top and 0.15 eV below the conduction-band bottom. No negative state was found to be stable in the gap.", "Counting from the valence-band top, the study from r²SCAN+rVV10's energies, in the same gap, has (+1/0) shallow, about 0.047 eV from the conduction-band bottom by a hydrogen-like model.", "At a charge of +1, it has 6 Se at 3.00 Å, where Sr had 6 Se at 3.08 Å. At a charge of 0, with one unpaired electron and 34% of the atoms' spin on one La, it has 6 Se at 3.02 Å, where Sr had 6 Se at 3.08 Å.", "At a charge of 0 a carrier has a wide orbital, which in so small a cell gains up to 0.09 eV too much by exchange with itself, so it may be bound that much less.", "Where La has a partly filled d or f shell, its levels are less sure, since its structures and spins come from semilocal functionals, and a hybrid too can misplace such a shell. At a charge of −1 the extra electrons spread widely from each of the search's usual starting structures that settled in PBEsol, whose conduction band lies too low. So three distorted starting structures were relaxed again at a k-point where that band lies 0.55 eV higher. None gave a settled structure with those electrons localised in the gap. A DX centre isn't ruled out.", "HSE06 often makes so wide a gap too narrow, by a few tenths of an eV or, in the widest, by over 2 eV, so levels may lie further from one edge or both than is given, and one just inside the true gap may be missed."], "on_the_method": {"known_error": "Twenty donors' levels were 0.13 eV from measured ones on average, but the eight deeper than 0.1 eV were 0.3 off and the worst 1.2."}}, "run_times": {"this_property": ["Our DFT code, r²SCAN single point, 2 runs (6 atoms): 6 s (81 k-points) and 8 s (243 k-points) on 4 vCPUs (AMD EPYC).", "Our DFT code, r²SCAN single point with band energies, 2 runs (6 atoms, 81 k-points): 7 s (bands at 11 k-points) and 13 s (bands at 58 k-points) on 4 vCPUs (AMD EPYC).", "Our DFT code, HSE06 single point with band energies (6 atoms, 81 k-points, bands at 1 k-point): 24 s on 16 vCPUs (AMD EPYC).", "Our DFT code, r²SCAN single point with band energies (6 atoms, 144 k-points, bands at 4 k-points): 8 s on 4 vCPUs (Intel Xeon).", "Our DFT code, r²SCAN DFPT Γ-point phonons, permittivity and Born charges with their ground state (6 atoms, 81 k-points, further k-points of its own for the field's response): 14 s on 16 vCPUs (AMD EPYC).", "pydefect, finite-size charge corrections, 9 runs: 2 to 3 s each on 4 vCPUs, summing to 19 s.", "Its runs, timed or not, include those on the perfect crystal, and the semilocal search for the defect's structures."]}}